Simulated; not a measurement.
{"formula": "La2O2Te", "space_group": "I4/mmm", "property": "vacancy", "of": {"defect": "La vacancy", "charge": 0}, "method": {"name": "r²SCAN supercell, relaxed in a fixed cell", "program": "dft", "known_error": "In 25 pure metals the vacancy's energy was 0.3 eV from the measured one on average and up to 1.1 eV off, and five vacancies other than O's in compounds with a gap were 0.2 to 1.1 eV too low; no alloy or metallic compound was checked, and of magnetic compounds only two oxides, whose O vacancies were 0.3 and 0.9 eV too high."}, "notes": ["It is in a supercell of 60 atoms that repeats every 11.7 Å.", "In the compound the chemical potential of La is at most its element's, and wherever it is lower, the vacancy costs less by as much.", "Only the neutral defect was calculated, though in a crystal with a gap a charged one may cost less.", "The values leave out spin–orbit coupling.", "The remaining notes are on the crystal's structure and ground state.", "The gap in r²SCAN is typically 20 to 30% too narrow, by our tests.", "With spin–orbit coupling a gap in r²SCAN is usually too narrow, so it needn't be nearer the real one than the gap without."], "caution": "Some of these results are doubtful; see the notes after them.", "values": {"formation_energy_with_its_atom_put_in_its_element_eV": 9.61, "the_same_with_no_atom_moved_eV": 11.68, "element_as": "double hcp La (space group P6_3/mmc)", "change_of_net_moment_muB": 3.0}, "structure": {"cell": {"a": 4.131, "c": 13.159}, "sites": [["La", "4e", 0, 0, 0.3409], ["O", "4d", 0, 0.5, 0.25], ["Te", "2a", 0, 0, 0]], "relaxed_in": "r²SCAN", "starting_structure": "a measured one from the Crystallography Open Database"}, "ground_state": {"method": "r²SCAN", "program": "dft", "energy_above_hull_meV_per_atom": 0, "magnetic_order": "none"}, "notes_on_the_results": {"notes": ["Relaxing moves the nearest atoms: 4 O by 0.27 Å outwards.", "The crystal's gap in r²SCAN is 2.46 eV, and the vacancy leaves 3.0 empty states about 0.2 eV above the valence band.", "Many real oxides, nitrides and halides trap a hole on one or two anions beside a cation's vacancy, and a functional without exact exchange tends to spread it. So such a vacancy's empty levels may lie much deeper in the gap, and nothing here shows that it is a shallow acceptor.", "A learned potential (PET-OMat) gave DFT its first guess, and found no other low minimum by pushing the atoms around this vacancy. Two further starting structures for DFT had a new bond between two of the vacancy's anions, or one anion moved into the empty site. Those gave no clearly lower form. Also relaxed: the same site from a starting structure with bonded anions, 2.65 eV higher (its largest move is O's 0.72 Å and its shortest new contact is O–O at 1.49 Å); the same site from a starting structure with an anion in the empty site, 2.77 eV higher (its largest move is O's 0.72 Å and its shortest new contact is O–O at 1.50 Å)."]}, "run_times": {"this_property": ["The learned potential PET-OMat, relaxations of a supercell with a vacancy (59 atoms, 1 defect position): 26 s on 16 vCPUs (AMD EPYC).", "r²SCAN relaxation in a fixed cell, 5 runs (8 k-points): from 78 s (60 atoms, 4 steps) to 3.8 min (59 atoms, 13 steps) on 4 vCPUs, summing to 11 min.", "r²SCAN relaxation in a fixed cell, 2 runs (59 atoms, 8 k-points, spin-polarised, 2 steps): 68 to 94 s each on 16 vCPUs (Intel Xeon).", "r²SCAN single point, 12 runs: from 3 s (5 atoms, 96 k-points) to 8.9 min (59 atoms, 8 k-points, spin-polarised) on 4 vCPUs, summing to 41 min.", "Together these used 4.3 vCPU-hours.", "Its runs, timed or not, include those on the perfect crystal, but not any shared ones behind its element's energy."]}}